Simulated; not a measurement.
{"formula": "CaCu2SiSe4", "space_group": "I-42m", "property": "elastic stiffness", "method": {"name": "r²SCAN, from the stresses under strains of about 1% with the atoms relaxed, at 0 K", "program": "dft", "known_error": "In our tests of r²SCAN on semiconductors and insulators without moments, the bulk modulus was typically 6% from the measured one (167 crystals), and the shear modulus 4%, mostly too high (57)."}, "notes": ["The constants are the independent ones, in Voigt's notation, with x along a and y in the plane of a and b.", "The first three moduli are a polycrystal's, as Hill's means of Reuss's and Voigt's bounds, and they give the sound speeds and the Debye temperature. The hydrostatic bulk modulus is a single crystal's, in the limit of zero pressure. The minimum conductivity is Cahill's estimate of what vibrations alone would carry in the same solid fully disordered, at high temperature, and isn't the crystal's.", "An elastically stable crystal can still have unstable vibrations.", "The remaining notes are on the crystal's structure and ground state.", "r²SCAN puts Cu's and Ag's filled d levels too high, so such a compound's gap is typically 0.6 to 1.1 eV too narrow, and can close."], "values": {"bulk_modulus_GPa": 54.8, "shear_modulus_GPa": 12.8, "young_modulus_GPa": 35.6, "poisson_ratio": 0.39, "elastically_stable": true, "elastic_constants_GPa": {"C11": 88.8, "C12": 61.0, "C13": 51.0, "C33": 48.5, "C44": 20.4, "C66": 10.2}, "density_g_per_cm3": 4.6, "hydrostatic_bulk_modulus_GPa": 48.2, "bulk_modulus_bounds_GPa": [48.2, 61.3], "shear_modulus_bounds_GPa": [11.2, 14.4], "universal_anisotropy_index": 1.7, "bulk_over_shear_modulus": 4.28, "young_moduli_along_x_y_z_GPa": [33.6, 33.6, 13.8], "linear_compressibilities_along_x_y_z_per_TPa": [-1.21, -1.21, 23.2], "longitudinal_sound_speed_km_per_s": 3.95, "transverse_sound_speed_km_per_s": 1.67, "mean_sound_speed_km_per_s": 1.89, "debye_temperature_K": 197, "minimum_lattice_thermal_conductivity_W_per_m_K": 0.5}, "structure": {"cell": {"a": 6.155, "c": 9.747}, "sites": [["Ca", "2a", 0, 0, 0], ["Cu", "4d", 0, 0.5, 0.25], ["Si", "2b", 0, 0, 0.5], ["Se", "8i", 0.2103, 0.2103, 0.3605]], "relaxed_in": "r²SCAN", "starting_structure": "a calculated one from the Alexandria database"}, "ground_state": {"method": "r²SCAN", "program": "dft", "energy_above_hull_meV_per_atom": 64, "magnetic_order": "none"}, "run_times": {"this_property": ["r²SCAN relaxation in a fixed cell for the elastic constants, 2 runs (8 atoms, 5×5×5 k-mesh, 5 steps): 14 to 17 s each on 16 vCPUs (AMD EPYC).", "r²SCAN relaxation in a fixed cell for the elastic constants, 3 runs (8 atoms, 5×5×5 k-mesh): from 17 s (1 step) to 41 s (5 steps) on 4 vCPUs (AMD EPYC), summing to 92 s.", "Together these used 14 vCPU-minutes."]}}